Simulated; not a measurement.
{"material": "amorphous Y₇₃Si₁₅Zr₁₂ oxynitride with 27% N", "family": "amorphous high-κ oxides", "design": {"base": "Y", "second": "Zr", "second_percent": 12, "third": "Si", "third_percent": 15, "fourth": null, "fourth_percent": 0, "nitrogen": 27}, "nominal_atomic_percent": {"N": 15.94, "O": 43.09, "Si": 6.15, "Y": 29.91, "Zr": 4.92}, "method": "One cell of this glass, which learned potentials quenched from the melt and DFT then relaxed. One cell's values scatter about the glass's. Springs kept the hot anions from pairing. So fast a quench leaves more disorder than a real glass has, and the composition may really crystallise or unmix. VASP then calculated the cells in r²SCAN+rVV10 at one k-point, without spin. A cell counts as relaxed if no force is over 0.15 eV/Å. A learned potential proposes how the ions follow a strain or a field, and directions in which it slides are pinned. That can leave one cell's modulus a fifth too high. The moduli are Voigt's averages, an upper bound. Neighbours are counted within 1.32 times the cation's usual distance to its three nearest anions, and their means are over the cations. The mean bond length averages each kind of bond's median. The formation energy is from the elements' crystals and molecules, whose runs had their own cutoff and k-meshes, with no correction. The electrons' responses are plain r²SCAN's. The spectrum is of independent electrons on a finer mesh, with the empty bands raised by HSE06's shift. Tauc's line is fitted where α is 30,000 to 200,000 per cm, and no gap is given where it ends well below the cells' lowest transitions. The index is at 633 nm, from ε∞ in a finite field, with that spectrum's dispersion.", "check_against_measurements": {"summary": "Against measurements on dense films and bulk glasses of oxides and oxynitrides, this method's mean error, and its root-mean-square error in a change, were: density 1% low and 5% (45 cases); Young's modulus 18% low and 21% (29 cases); index 1% high and 3% (34 cases); dielectric constant κ 3% low and 37% (76 cases); Tauc gap 13% low and 23% (31 cases, and 1 with no value). Over amorphous materials of all sorts, they were 1% high and 2% for 50 bond lengths, and 1% high and 13% for 53 coordination numbers. No formation energy or thermal conductivity was compared.", "properties": {"density": {"bar": "met", "least_change_taken_as_resolved": "12%"}, "Young's modulus": {"bar": "missed, with an error in a change of 21% (23% among films), against a bar of 11% and 64% for predicting no change", "least_change_taken_as_resolved": "26%"}, "refractive index": {"bar": "missed, with an error in a change of 4.1% among films, against a bar of 3.5% and 19% for predicting no change", "least_change_taken_as_resolved": "7%"}, "dielectric constant κ": {"bar": "missed, with an error in a change of 37% (45% among films), against a bar of 15% and 90% for predicting no change", "least_change_taken_as_resolved": "57%"}, "Tauc gap": {"bar": "missed, with an error in a change of 23%, against a bar of 9% and 39% for predicting no change", "least_change_taken_as_resolved": "26%"}, "mean bond length": {"bar": "missed, with an error in a change of 2.7% among films, against a bar of 2% and 22% for predicting no change", "least_change_taken_as_resolved": "4%"}, "mean coordination number": {"bar": "missed, with an error in a change of 13% (15% among films), against a bar of 10% and 69% for predicting no change", "least_change_taken_as_resolved": "17%"}}}, "atoms_in_the_cell": {"N": 16, "O": 43, "Si": 6, "Y": 30, "Zr": 5}, "density_g_per_cm3": 4.994, "youngs_modulus_gpa": 136.881, "mean_coordination": 5.976, "mean_bond_length_angstrom": 2.243, "formation_energy_ev_per_atom": -3.139, "static_dielectric_constant": 19.121, "refractive_index": 2.131, "tauc_gap_ev": 3.955, "bulk_modulus_gpa": 117.006, "shear_modulus_gpa": 52.444, "electronic_dielectric_constant": 4.353, "hse06_gap_between_levels_at_gamma_ev": 3.94, "failures": [], "structure_from_the_learned_potential": {"cubic_cell_side_angstrom": 11.186, "positions_angstrom": {"N": [[4.214, 6.105, 2.294], [0.812, 8.663, 0.19], [6.208, 7.57, 1.092], [10.628, 7.482, 6.217], [10.017, 10.258, 6.176], [1.304, 9.233, 5.78], [8.005, 6.962, 4.584], [3.6, 3.065, 3.598], [10.716, 7.674, 3.548], [9.986, 2.778, 9.947], [4.109, 6.299, 10.71], [2.254, 0.018, 0.476], [6.399, 2.23, 4.913], [5.357, 0.615, 2.629], [3.548, 8.711, 0.929], [10.098, 0.091, 0.233]], "O": [[7.457, 10.724, 4.692], [6.923, 4.303, 2.818], [5.414, 7.807, 7.948], [3.773, 4.061, 6.383], [9.741, 0.319, 8.597], [9.425, 2.462, 6.467], [1.123, 1.286, 6.03], [1.491, 5.765, 10.841], [7.41, 4.421, 6.607], [1.846, 6.772, 5.065], [3.221, 9.478, 8.686], [1.285, 3.774, 8.265], [9.982, 5.68, 10.906], [0.921, 1.675, 2.969], [2.316, 6.59, 7.919], [6.506, 10.9, 7.408], [1.55, 5.155, 2.564], [7.63, 1.926, 0.666], [4.399, 9.736, 6.352], [7.241, 4.582, 10.589], [7.471, 9.984, 1.326], [1.385, 3.968, 5.214], [5.056, 0.182, 10.096], [11.169, 8.841, 8.445], [9.228, 2.546, 3.049], [4.465, 2.802, 0.953], [9.385, 5.707, 2.498], [4.36, 2.876, 9.122], [1.515, 0.641, 8.672], [10.408, 5.28, 8.422], [4.951, 6.578, 5.14], [2.978, 0.363, 4.548], [1.323, 9.872, 2.567], [10.101, 5.092, 4.864], [1.798, 2.95, 10.91], [5.568, 5.097, 8.233], [7.979, 6.581, 8.483], [6.588, 9.028, 10.157], [10.918, 3.822, 1.174], [4.067, 1.357, 6.712], [7.329, 2.213, 8.782], [9.755, 10.598, 3.256], [8.876, 8.144, 0.128]], "Si": [[11.003, 9.046, 6.808], [9.514, 6.394, 4.006], [2.034, 9.575, 1.095], [7.353, 8.635, 0.395], [4.443, 7.199, 1.007], [0.59, 7.817, 4.941]], "Y": [[6.312, 6.386, 3.117], [6.17, 6.494, 9.825], [3.404, 4.739, 8.512], [6.693, 6.455, 6.6], [11.156, 1.991, 7.738], [10.242, 9.454, 1.509], [0.325, 10.463, 9.849], [5.982, 2.767, 10.559], [2.464, 7.691, 9.936], [0.502, 11.062, 4.362], [2.571, 10.86, 6.882], [7.979, 0.645, 2.674], [5.348, 0.118, 5.064], [3.213, 5.309, 4.166], [3.045, 1.026, 2.519], [5.643, 2.975, 7.11], [0.094, 3.687, 3.439], [9.774, 7.209, 9.356], [8.675, 4.079, 1.121], [8.862, 9.111, 4.698], [8.406, 4.236, 8.58], [3.537, 7.78, 6.461], [0.145, 6.344, 1.393], [0.3, 1.722, 0.869], [8.376, 0.526, 6.743], [8.247, 3.535, 4.828], [3.096, 1.333, 9.997], [0.547, 5.442, 6.675], [3.062, 4.575, 0.948], [5.205, 10.381, 0.818]], "Zr": [[8.816, 1.189, 10.179], [5.33, 9.794, 8.493], [2.793, 2.464, 5.45], [0.229, 4.298, 10.094], [5.522, 2.735, 3.026]]}}, "structure_relaxed_by_dft": {"cubic_cell_side_angstrom": 11.181, "positions_angstrom": {"N": [[4.215, 6.111, 2.288], [0.802, 8.658, 0.209], [6.203, 7.588, 1.083], [10.625, 7.48, 6.217], [10.007, 10.262, 6.192], [1.301, 9.234, 5.773], [8.004, 6.945, 4.577], [3.615, 3.065, 3.596], [10.719, 7.66, 3.542], [9.973, 2.77, 9.953], [4.102, 6.309, 10.702], [2.228, 0.018, 0.472], [6.401, 2.218, 4.896], [5.367, 0.597, 2.637], [3.554, 8.725, 0.93], [10.1, 0.094, 0.23]], "O": [[7.456, 10.715, 4.702], [6.912, 4.29, 2.794], [5.412, 7.813, 7.948], [3.761, 4.059, 6.387], [9.745, 0.335, 8.59], [9.407, 2.485, 6.466], [1.122, 1.281, 6.025], [1.487, 5.764, 10.827], [7.389, 4.415, 6.607], [1.85, 6.765, 5.071], [3.217, 9.508, 8.713], [1.28, 3.772, 8.25], [9.953, 5.667, 10.898], [0.936, 1.69, 2.959], [2.307, 6.591, 7.92], [6.491, 10.914, 7.401], [1.554, 5.162, 2.554], [7.634, 1.913, 0.682], [4.389, 9.73, 6.365], [7.22, 4.553, 10.575], [7.518, 9.974, 1.336], [1.383, 3.954, 5.2], [5.081, 0.215, 10.11], [0.001, 8.834, 8.442], [9.232, 2.545, 3.056], [4.429, 2.766, 0.936], [9.399, 5.674, 2.51], [4.362, 2.887, 9.119], [1.502, 0.656, 8.675], [10.4, 5.267, 8.418], [4.952, 6.575, 5.131], [2.981, 0.376, 4.55], [1.356, 9.874, 2.587], [10.111, 5.09, 4.874], [1.801, 2.958, 10.887], [5.552, 5.106, 8.219], [7.977, 6.57, 8.479], [6.582, 9.06, 10.154], [10.929, 3.832, 1.168], [4.052, 1.35, 6.734], [7.329, 2.2, 8.772], [9.755, 10.591, 3.265], [8.876, 8.141, 0.087]], "Si": [[10.999, 9.044, 6.804], [9.521, 6.39, 4.007], [2.027, 9.569, 1.099], [7.356, 8.637, 0.384], [4.443, 7.205, 1.001], [0.592, 7.814, 4.937]], "Y": [[6.306, 6.379, 3.113], [6.168, 6.472, 9.816], [3.389, 4.735, 8.518], [6.688, 6.454, 6.603], [11.148, 1.987, 7.724], [10.202, 9.451, 1.505], [0.337, 10.452, 9.843], [5.975, 2.711, 10.564], [2.453, 7.688, 9.928], [0.516, 11.067, 4.348], [2.561, 10.86, 6.884], [7.987, 0.652, 2.7], [5.342, 0.104, 5.07], [3.207, 5.309, 4.154], [3.046, 1.014, 2.497], [5.626, 2.976, 7.119], [0.086, 3.695, 3.425], [9.783, 7.197, 9.337], [8.667, 4.065, 1.111], [8.853, 9.111, 4.714], [8.401, 4.22, 8.577], [3.534, 7.77, 6.46], [0.135, 6.342, 1.386], [0.307, 1.729, 0.855], [8.363, 0.54, 6.748], [8.239, 3.558, 4.828], [3.1, 1.335, 9.991], [0.549, 5.427, 6.666], [3.06, 4.581, 0.937], [5.23, 10.366, 0.826]], "Zr": [[8.804, 1.172, 10.178], [5.321, 9.803, 8.496], [2.792, 2.46, 5.437], [0.225, 4.295, 10.089], [5.526, 2.714, 3.022]]}}, "run_times": ["melt and quench on the learned potential PET-MAD-S 1.6 (with VASP's single points, to correct its pressure), 6 runs (100 to 103 atoms): 5,520 to 8,518 s each on 4 vCPUs (AMD EPYC).", "r²SCAN+rVV10 relaxation in VASP, 6 runs (100 to 103 atoms): 313 to 604 s each on 16 vCPUs (AMD EPYC, Intel Xeon).", "r²SCAN response to a field in VASP, 4 runs (100 atoms): 1,880 to 3,879 s each on 16 vCPUs (AMD EPYC).", "r²SCAN+rVV10 force constants in VASP, 4 runs (100 atoms): 503 to 810 s each on 16 vCPUs (AMD EPYC, Intel Xeon).", "r²SCAN+rVV10 elastic constants in VASP, 6 runs (100 to 103 atoms): 657 to 1,345 s each on 16 vCPUs (AMD EPYC, Intel Xeon).", "HSE06 levels in VASP, 4 runs (100 atoms): 234 to 467 s each on 16 vCPUs (AMD EPYC, Intel Xeon).", "r²SCAN optical spectrum in VASP, 4 runs (100 atoms): 674 to 1,181 s each on 16 vCPUs (AMD EPYC)."]}